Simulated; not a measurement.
{"formula": "La3Zn2Ge2", "space_group": "Immm", "property": "electric field gradients and quadrupole couplings", "method": {"name": "r²SCAN", "program": "dft", "known_error": "In our tests on 74 crystals, none a known magnet or with a U, 83 quadrupole couplings lay typically 10% from the measured ones, but small ones can be far off, and in four salts with nearly degenerate d orbitals Fe's Mössbauer splittings were mostly 1.6 to 3 times too large."}, "notes": ["The gradients are for atoms at rest. Vzz is the tensor's principal value of largest size. A coupling is the size of eQVzz/h, for the isotope's tabulated quadrupole moment Q (Stone, IAEA, INDC(NDS)-0833, 2021). A site's number counts its element's sites in the structure's order.", "The gradients are those of the magnetic state, whose order, uneven filling of the orbitals or slight distortion can give a site a gradient or an asymmetry that the structure's symmetry forbids. Where it makes a site's atoms differ, the largest is given. An NQR line leaves out the hyperfine field of that order, which would split it."], "caution": "Some of these results are doubtful; see the notes after them.", "structure": {"cell": {"a": 4.229, "b": 4.463, "c": 18.922}, "sites": [["La", "2a", 0, 0, 0], ["La", "4j", 0.5, 0, 0.1861], ["Zn", "4i", 0, 0, 0.4357], ["Ge", "4j", 0.5, 0, 0.3601]], "relaxed_in": "r²SCAN", "starting_structure": "a calculated one from the Alexandria database"}, "values": {"sites": {"La1": {"Vzz_1e21_V_per_m2": 1.72, "asymmetry": 0.45, "Vzz_axis": "along c", "isotope": "139La", "quadrupole_coupling_size_MHz": 8.59, "highest_NQR_line_MHz": 1.8}, "La2": {"Vzz_1e21_V_per_m2": 5.08, "asymmetry": 0.24, "Vzz_axis": "along c (towards a neighbouring Ge)", "isotope": "139La", "quadrupole_coupling_size_MHz": 25.3, "highest_NQR_line_MHz": 5.4}, "Zn": {"Vzz_1e21_V_per_m2": 4.6, "asymmetry": 0.72, "isotope": "67Zn", "quadrupole_coupling_size_MHz": 13.6, "highest_NQR_line_MHz": 3.76}, "Ge": {"Vzz_1e21_V_per_m2": -3.25, "asymmetry": 0.06, "isotope": "73Ge", "quadrupole_coupling_size_MHz": 15.4, "highest_NQR_line_MHz": 2.56}}}, "ground_state": {"method": "r²SCAN", "program": "dft", "energy_above_hull_meV_per_atom": 8, "magnetic_order": "antiferromagnetic"}, "notes_on_the_results": {"notes": ["At Zn and Ge, a coarser mesh of k-points may change the gradient by up to a quarter, or by 0.04 × 10²¹ V/m² where it is small.", "The remaining notes are on the crystal's structure and ground state.", "Only some starts reach its moments, and DFT often gives such a metal moments that the real one lacks, so this one's may not be real."]}, "run_times": {"this_property": ["r²SCAN single point with electric field gradients, 2 runs (14 atoms, spin-polarised): 40 s (252 k-points) and 75 s (546 k-points) on 16 vCPUs (AMD EPYC)."]}}